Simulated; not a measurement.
{"formula": "FrAgPuS3", "space_group": "Cmcm", "property": "refractive index and optical absorption", "method": {"name": "r²SCAN+rVV10 by independent particles, moved to HSE06's gap, without excitons, local fields, phonons or spin–orbit coupling", "program": "dft", "known_error": "We have no test on magnets, and in our tests on 54 other crystals with direct gaps over 1.2 eV, it missed the refractive index measured below the gap by 3% on average."}, "notes": ["Spin–orbit coupling, which is left out, splits a partly filled f shell, and may change the gap and this spectrum markedly.", "The onsets share the error of HSE06's gap. We have no test on such magnets, and in our tests on four magnetic dioxides of actinides HSE06 missed the measured gap by 0.3 eV on average.", "The remaining notes are on the crystal's structure and ground state.", "Nearly all the compounds of Fr from which the hull is built are copies of like elements' compounds, so a missing competing phase is likelier than usual.", "A partly filled 5f shell has several states in r²SCAN, and a calculation can end in one that is up to 0.1 eV per atom above the lowest, with another gap and another ranking of the magnetic orders.", "r²SCAN puts the filled 5f levels of plutonium too high and the empty ones too low, so the real gap may be much wider than r²SCAN's.", "r²SCAN+rVV10 can choose the wrong magnetic order, or give one to a crystal that really has none."], "caution": "Some of these results are doubtful; see the notes after them.", "structure": {"cell": {"a": 4.125, "b": 15.369, "c": 10.494}, "sites": [["Fr", "4c", 0, 0.2586, 0.25], ["Ag", "4c", 0, 0.5446, 0.25], ["Pu", "4a", 0, 0, 0], ["S", "4c", 0, 0.9476, 0.25], ["S", "8f", 0, 0.3868, 0.5371]], "relaxed_in": "r²SCAN+rVV10", "starting_structure": "a guess, made by putting other elements into another crystal's structure, with its cell estimated from like compounds, by learned potentials and a fit to DFT's volumes"}, "values": {"refractive_index_at_long_wavelengths": 2.58, "electronic_permittivity": 6.69, "refractive_index_at_589_nm": 3.13, "refractive_index_at_589_nm_by_polarisation": {"along a": 3.03, "along b": 2.36, "along c": 3.99}, "birefringence_at_long_wavelengths": 0.549, "birefringence_at_589_nm": 1.622, "abbe_number": null, "onset_of_direct_absorption_at_1_per_μm_eV": 1.61, "onset_above_band_gap_eV": 0.3, "onset_of_direct_absorption_at_10_per_μm_eV": 1.79, "direct_absorption_at_589_nm_per_μm": 29, "efficiency_of_an_ideal_solar_cell_0.5_μm_thick_by_direct_absorption_percent": 23.8}, "ground_state": {"method": "r²SCAN+rVV10", "program": "dft", "energy_above_hull_meV_per_atom": 0, "magnetic_order": "ferromagnetic", "kind_of_order_is_decided_in_this_method": false}, "notes_on_the_results": {"notes": ["Every transition is moved up by 0.90 eV, which makes the least direct gap 1.47 eV, as in HSE06. The band gap in HSE06 is 1.31 eV, and without phonons nothing is absorbed between the two.", "The transition across r²SCAN+rVV10's least direct gap, at Γ, is forbidden or nearly so: its Kane energy 2|p|²/m is under 0.01 eV. The first transition at that point whose mean Kane energy is 1 eV or more lies 2.40 eV higher.", "Some polarisation reaches 1 per μm at 1.59 eV, and at 1.91 eV all of them do, a spread of 0.32 eV. By axis, it is first reached at 1.59 eV along a, 1.91 eV along b and 1.63 eV along c.", "Up to 8 eV, the mean ε₂, smoothed by 0.1 eV, has 5 peaks, of which the lowest in energy and the most prominent are 6.9 at 2.1 eV, 2.6 at 3.4 eV, 4.7 at 4.7 eV and 5.7 at 6.5 eV.", "Light of 589 nm lies above the direct gap, so the index there is the real part of a complex one, which we haven't tested and which can change fast with the wavelength. The mean index doesn't rise from 656 nm to 486, where it is 2.97 and 2.24, so it has no Abbe number.", "The mean indices, the absorption, its onsets and the efficiency are from n and k averaged over the three principal polarisations, whose permittivities are the eigenvalues of the complex tensor. The electronic permittivity is the mean of those eigenvalues in the static limit, and so needn't be the mean index squared. At 589 nm the three polarisations have indices of 2.36, 3.03 and 3.99, and coefficients 4πk/λ of 2.9, 26 and 58 per μm. Where the polarisations differ much, a real film or powder can be far from their mean, depending on its grains' size and orientation.", "Sunlight (AM1.5G) offers 35.6 mA/cm² above the band gap of 1.31 eV, of which a film 500 nm thick on a mirror, with no reflection at its front, absorbs 25.6 by direct transitions. With only the radiative loss of a perfect absorber with that gap, a film's efficiency would be 23.8%. That is as uncertain as the absorption near the edge.", "The shift exceeds the gap that it corrects, so the strength of the absorption near the edge is uncertain. Where that absorption is strong, the index is uncertain too, even at long wavelengths. In a magnet one shift for all transitions is crude, and those within an ion's own shell, which colour many such crystals, are missing. With Pu, spin–orbit coupling could lower the edge by anything from almost nothing to about 1.2 eV, and no value from this spectrum is corrected for that. If p, d or f levels of Pu form a band edge, spin–orbit coupling mixes them, which can brighten a weak or forbidden transition, though not one that parity forbids, and can shrink the spread between polarisations. r²SCAN+rVV10 misplaces the f levels of Pu, so the transitions from or to them are unreliable.", "The remaining notes are on the crystal's structure and ground state.", "The ground state's moments on plutonium are the spins alone, without the orbital moments that spin–orbit coupling brings. The real moments on plutonium, and their order, may be quite different, or they may vanish.", "The magnetic order is undecided, since the lowest states are too close to rank with confidence."]}, "run_times": {"this_property": ["HSE06 single point with band energies, 2 runs (12 atoms, 24 k-points, bands at 5 k-points, spin-polarised): 5.2 to 5.9 min each on 32 vCPUs.", "PBEsol+U single point, 3 runs (12 atoms, 10 k-points, spin-polarised): 19 to 59 s each on 4 vCPUs, summing to 2.1 min.", "PBEsol+U search for the lowest filling of the orbitals (12 atoms, 10 k-points, spin-polarised, light settings): 88 s on 4 vCPUs (AMD EPYC).", "r²SCAN+rVV10 single point with independent-particle optics, 2 runs (12 atoms, 120 k-points, spin-polarised): 73 s (1 k-point for the optics, 43 empty bands) and 6.2 min (84 empty bands, k·p interpolation between the k-points) on 16 vCPUs (AMD EPYC).", "Together these used 8.2 vCPU-hours."]}}